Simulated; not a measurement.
{"formula": "La2AgZn4Si3", "space_group": "P-4m2", "property": "electric field gradients and quadrupole couplings", "method": {"name": "r²SCAN", "program": "dft", "known_error": "In our tests on 74 crystals, 83 quadrupole couplings of various elements lay typically 10% from the measured ones, and within 25% four times in five, though small ones can be far off."}, "notes": ["The gradients are for atoms at rest. Vzz is the tensor's principal value of largest size. A coupling is the size of eQVzz/h, for the isotope's tabulated quadrupole moment Q (Stone, IAEA, INDC(NDS)-0833, 2021). A site's number counts its element's sites in the structure's order."], "caution": "Some of these results are doubtful; see the notes after them.", "values": {"sites": {"La": {"Vzz_1e21_V_per_m2": -6.09, "asymmetry": 0.72, "Vzz_axis": "at right angles to c", "isotope": "139La", "quadrupole_coupling_size_MHz": 30.3, "highest_NQR_line_MHz": 6.14}, "Ag": {"Vzz_1e21_V_per_m2": -7.88, "asymmetry": 0.0}, "Zn1": {"Vzz_1e21_V_per_m2": -2.76, "asymmetry": 0.0, "isotope": "67Zn", "quadrupole_coupling_size_MHz": 8.14, "highest_NQR_line_MHz": 2.44}, "Zn2": {"Vzz_1e21_V_per_m2": -3.21, "asymmetry": 0.0, "isotope": "67Zn", "quadrupole_coupling_size_MHz": 9.47, "highest_NQR_line_MHz": 2.84}, "Zn3": {"Vzz_1e21_V_per_m2": -1.72, "asymmetry": 0.82, "isotope": "67Zn", "quadrupole_coupling_size_MHz": 5.09, "highest_NQR_line_MHz": 1.39}, "Si1": {"Vzz_1e21_V_per_m2": -2.75, "asymmetry": 0.0}, "Si2": {"Vzz_1e21_V_per_m2": 1.07, "asymmetry": 0.37}}}, "structure": {"cell": {"a": 4.262, "c": 10.445}, "sites": [["La", "2g", 0, 0.5, 0.2556], ["Ag", "1a", 0, 0, 0], ["Zn", "1c", 0.5, 0.5, 0.5], ["Zn", "1d", 0, 0, 0.5], ["Zn", "2g", 0, 0.5, 0.8657], ["Si", "1b", 0.5, 0.5, 0], ["Si", "2g", 0, 0.5, 0.6332]], "relaxed_in": "r²SCAN", "starting_structure": "a calculated one from the Alexandria database"}, "ground_state": {"method": "r²SCAN", "program": "dft", "energy_above_hull_meV_per_atom": 42, "magnetic_order": "none"}, "notes_on_the_results": {"notes": ["At Ag, Zn1, Zn2, Zn3, Si1 and Si2, a coarser mesh of k-points may change the gradient by up to a quarter, or by 0.04 × 10²¹ V/m² where it is small.", "Where the asymmetry is near 1, Vzz's sign and axis say little."]}, "run_times": {"this_property": ["r²SCAN single point with electric field gradients (10 atoms, 2,250 k-points): 30 s on 16 vCPUs (AMD EPYC).", "r²SCAN single point with electric field gradients (10 atoms, 968 k-points): 45 s on 4 vCPUs (AMD EPYC).", "Together these used 11 vCPU-minutes."]}}